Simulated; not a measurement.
{"material": "amorphous Si₇₄N₂₀C₆ at 2.203 g/cm³", "family": "covalent amorphous films", "design": {"base": "Si", "second": "C", "second_percent": 6, "third": "N", "third_percent": 20, "fourth": null, "fourth_percent": 0, "packing": 87}, "nominal_atomic_percent": {"C": 6.0, "N": 20.0, "Si": 74.0}, "method": "One cell of this glass, which learned potentials quenched from the melt and DFT then relaxed. One cell's values scatter about the glass's. Springs hindered gas molecules from forming while it was hot, and where there is Si they also hinder any O from bonding to C or H. The density is an input. So fast a quench leaves far more dangling bonds than a real film has, and the composition may really crystallise or unmix. VASP then calculated the cells in r²SCAN+rVV10 at one k-point, without spin. A cell counts as relaxed if no force is over 0.15 eV/Å. A learned potential proposes how the ions follow a strain or a field, and directions in which it slides are pinned. That can leave one cell's modulus a fifth too high. The moduli are Voigt's averages, an upper bound. Neighbours are counted within 0.4 Å of the sum of their covalent radii but not across four-membered rings, and their means are over the atoms other than hydrogen. The mean bond length averages each kind of bond's median, and leaves out bonds to hydrogen. The formation energy is from the elements' crystals and molecules, whose runs had their own cutoff and k-meshes, with no correction. The electrons' responses are plain r²SCAN's. The spectrum is of independent electrons on a finer mesh, with the empty bands raised by HSE06's shift. The index is at 633 nm, from ε∞ in a finite field, with that spectrum's dispersion. A defect's absorption can pull a cell's index below √ε∞.", "check_against_measurements": {"summary": "Against measurements on deposited films, at their measured densities, this method's mean error, and its root-mean-square error in a change, were: Young's modulus 15% high and 31% (9 cases, and 4 with no value); index 31% high and 76% (10 cases, and 7 with no value); dielectric constant κ 4% low and 23% (13 cases, and 1 with no value). Over amorphous materials of all sorts, they were 1% high and 2% for 50 bond lengths, and 1% high and 13% for 53 coordination numbers. The index did no better than predicting no change. No formation energy or thermal conductivity was compared.", "properties": {"Young's modulus": {"bar": "missed, with an error in a change of 31%, against a bar of 22% and 143% for predicting no change", "least_change_taken_as_resolved": "37%"}, "dielectric constant κ": {"bar": "missed, with an error in a change of 23%, against a bar of 15% and 40% for predicting no change", "least_change_taken_as_resolved": "27%"}, "mean bond length": {"bar": "missed, with an error in a change of 2.7% among films, against a bar of 2% and 22% for predicting no change", "least_change_taken_as_resolved": "4%"}, "mean coordination number": {"bar": "missed, with an error in a change of 13% (15% among films), against a bar of 10% and 69% for predicting no change", "least_change_taken_as_resolved": "17%"}}, "failed": {"refractive index": "an error in a change of 76%, against a bar of 3.5% and 18% for predicting no change"}}, "atoms_in_the_cell": {"C": 6, "N": 20, "Si": 74}, "density_g_per_cm3": 2.203, "youngs_modulus_gpa": 121.558, "mean_coordination": 3.66, "mean_bond_length_angstrom": 2.155, "formation_energy_ev_per_atom": -0.091, "pressure_gpa": -7.538, "static_dielectric_constant": 13.989, "refractive_index": 3.504, "bulk_modulus_gpa": 59.253, "shear_modulus_gpa": 52.482, "electronic_dielectric_constant": 11.514, "hse06_gap_between_levels_at_gamma_ev": 0.691, "failures": [], "structure_from_the_learned_potential": {"cubic_cell_side_angstrom": 12.236, "positions_angstrom": {"C": [[1.356, 7.629, 9.419], [9.426, 11.131, 0.099], [5.3, 11.773, 5.316], [1.076, 8.511, 6.5], [0.124, 2.039, 4.859], [2.484, 8.621, 12.176]], "N": [[0.145, 1.082, 7.687], [10.095, 8.282, 0.856], [3.136, 10.006, 5.017], [2.743, 0.664, 4.322], [0.884, 10.66, 8.574], [0.055, 6.893, 11.995], [11.931, 9.627, 11.042], [10.728, 5.72, 1.954], [0.909, 9.203, 3.569], [11.767, 10.481, 1.374], [0.813, 11.344, 5.617], [0.133, 2.533, 10.194], [11.102, 0.052, 10.025], [2.826, 0.0, 7.03], [1.569, 2.374, 0.318], [0.527, 12.081, 2.906], [1.358, 12.188, 10.98], [8.947, 1.526, 11.328], [9.926, 2.396, 8.712], [11.477, 0.932, 0.331]], "Si": [[0.056, 6.282, 8.741], [7.215, 1.086, 2.277], [0.944, 10.446, 2.333], [5.304, 7.566, 8.975], [4.187, 8.671, 4.388], [6.393, 6.44, 7.089], [10.361, 1.927, 5.037], [4.546, 11.331, 9.754], [6.378, 8.271, 5.459], [7.566, 11.962, 7.347], [3.35, 2.269, 3.888], [3.409, 6.265, 4.717], [11.428, 1.509, 9.098], [8.468, 7.896, 1.52], [6.67, 9.258, 0.638], [3.124, 4.445, 8.673], [1.407, 9.689, 5.186], [9.33, 12.021, 5.693], [3.265, 2.112, 12.099], [3.08, 6.652, 9.516], [0.934, 4.174, 9.879], [0.122, 2.544, 6.679], [0.218, 11.099, 10.146], [4.127, 5.479, 2.582], [4.244, 3.146, 1.767], [8.929, 5.618, 7.233], [10.059, 3.314, 7.177], [7.477, 5.933, 0.27], [10.746, 9.786, 0.206], [11.455, 12.167, 1.776], [0.682, 3.589, 1.302], [4.255, 9.57, 8.222], [10.196, 0.369, 11.52], [11.39, 7.165, 1.245], [4.023, 0.707, 8.131], [10.674, 5.392, 3.693], [5.758, 1.003, 6.475], [3.023, 11.958, 11.58], [7.639, 11.102, 11.758], [8.773, 2.75, 10.067], [6.842, 11.968, 9.682], [9.985, 6.191, 9.342], [0.986, 5.745, 4.516], [8.431, 10.689, 3.925], [6.154, 4.578, 1.81], [0.84, 8.253, 11.156], [8.389, 8.284, 4.06], [10.515, 4.129, 1.142], [5.311, 3.017, 5.216], [1.645, 9.051, 8.138], [0.999, 0.422, 4.433], [4.929, 9.781, 2.298], [9.255, 4.806, 11.23], [9.174, 11.87, 2.022], [7.323, 1.205, 12.107], [1.138, 3.382, 3.775], [9.994, 6.91, 5.405], [0.093, 7.007, 6.4], [2.908, 10.174, 0.976], [3.78, 7.437, 11.548], [2.606, 6.761, 1.266], [4.112, 2.603, 9.773], [6.448, 2.08, 10.108], [3.467, 11.706, 5.402], [5.948, 10.377, 6.531], [1.128, 11.874, 7.296], [6.136, 11.477, 3.603], [7.126, 3.201, 3.446], [0.873, 7.578, 2.867], [4.538, 4.961, 6.482], [1.138, 5.459, 12.119], [0.564, 1.43, 11.55], [9.508, 3.378, 3.349], [6.092, 7.539, 11.308]]}}, "structure_relaxed_by_dft": {"cubic_cell_side_angstrom": 12.236, "positions_angstrom": {"C": [[1.354, 7.623, 9.42], [9.446, 11.12, 0.122], [5.312, 11.78, 5.307], [1.084, 8.521, 6.503], [0.076, 2.03, 4.776], [2.517, 8.472, 0.024]], "N": [[0.125, 1.086, 7.659], [10.1, 8.284, 0.867], [3.14, 10.029, 4.983], [2.763, 0.731, 4.348], [0.899, 10.677, 8.563], [0.016, 6.871, 11.999], [11.981, 9.631, 11.059], [10.686, 5.696, 1.971], [0.893, 9.196, 3.569], [11.797, 10.476, 1.376], [0.856, 11.361, 5.597], [0.16, 2.534, 10.162], [11.139, 0.053, 10.038], [2.833, 0.02, 7.036], [1.57, 2.374, 0.306], [0.608, 12.077, 2.866], [1.403, 12.184, 10.978], [8.959, 1.501, 11.346], [9.918, 2.386, 8.739], [11.509, 0.921, 0.326]], "Si": [[12.21, 6.286, 8.787], [7.235, 1.078, 2.271], [0.99, 10.427, 2.312], [5.276, 7.615, 8.995], [4.215, 8.704, 4.373], [6.399, 6.436, 7.144], [10.316, 1.786, 4.943], [4.591, 11.374, 9.738], [6.367, 8.263, 5.47], [7.588, 11.933, 7.314], [3.348, 2.333, 3.883], [3.472, 6.333, 4.687], [11.429, 1.505, 9.099], [8.462, 7.89, 1.52], [6.668, 9.236, 0.647], [3.173, 4.448, 8.656], [1.415, 9.689, 5.182], [9.523, 11.804, 5.764], [3.272, 2.127, 12.099], [3.071, 6.651, 9.506], [0.936, 4.174, 9.819], [12.179, 2.47, 6.591], [0.254, 11.103, 10.143], [4.099, 5.577, 2.492], [4.216, 3.23, 1.743], [8.918, 5.686, 7.355], [9.954, 3.266, 7.189], [7.543, 5.92, 0.249], [10.771, 9.787, 0.21], [11.498, 12.165, 1.772], [0.645, 3.564, 1.278], [4.24, 9.607, 8.227], [10.217, 0.355, 11.53], [11.358, 7.141, 1.255], [4.031, 0.748, 8.123], [10.243, 5.434, 3.643], [5.787, 1.01, 6.486], [3.071, 11.935, 11.576], [7.65, 11.065, 11.735], [8.772, 2.754, 10.121], [6.906, 11.949, 9.637], [9.888, 6.521, 9.456], [1.148, 5.803, 4.603], [8.416, 10.68, 3.936], [6.148, 4.631, 1.787], [0.849, 8.226, 11.166], [8.395, 8.272, 4.086], [10.489, 4.081, 1.135], [5.318, 3.006, 5.232], [1.664, 9.064, 8.137], [1.029, 0.433, 4.404], [4.935, 9.805, 2.284], [9.321, 4.815, 11.224], [9.218, 11.86, 2.057], [7.323, 1.151, 12.1], [1.091, 3.431, 3.74], [10.004, 6.922, 5.473], [0.112, 6.995, 6.434], [2.934, 10.12, 0.956], [3.798, 7.3, 11.558], [2.462, 6.845, 1.284], [4.127, 2.6, 9.759], [6.463, 2.049, 10.083], [3.475, 11.729, 5.398], [5.956, 10.373, 6.53], [1.136, 11.885, 7.279], [6.152, 11.491, 3.589], [7.052, 3.208, 3.435], [0.762, 7.551, 2.952], [4.562, 4.988, 6.449], [1.124, 5.442, 12.11], [0.583, 1.42, 11.523], [9.409, 3.325, 3.327], [6.102, 7.508, 11.332]]}}, "run_times": ["melt and quenches on learned NEPs in LAMMPS, and an anneal on PET-MAD-S 1.6, 6 runs (100 atoms): 2,458 to 5,082 s each on 4 vCPUs (AMD EPYC, Intel Xeon).", "r²SCAN+rVV10 relaxation in VASP, 6 runs (100 atoms): 558 to 1,725 s each on 16 vCPUs (AMD EPYC).", "r²SCAN response to a field in VASP, 3 runs (100 atoms): 2,078 to 3,161 s each on 16 vCPUs (AMD EPYC, Intel Xeon).", "r²SCAN+rVV10 force constants in VASP, 3 runs (100 atoms): 512 to 1,082 s each on 16 vCPUs (AMD EPYC, Intel Xeon).", "r²SCAN+rVV10 elastic constants in VASP, 6 runs (100 atoms): 999 to 1,986 s each on 16 vCPUs (AMD EPYC, Intel Xeon).", "HSE06 levels in VASP, 4 runs (100 atoms): 121 to 186 s each on 16 vCPUs (AMD EPYC, Intel Xeon).", "r²SCAN optical spectrum in VASP, 4 runs (100 atoms): 441 to 800 s each on 16 vCPUs (AMD EPYC, Intel Xeon).", "r²SCAN response to a field in VASP, with no result: 96 s on 16 vCPUs (Intel Xeon).", "r²SCAN response to a field in VASP (again, by damped steps, as the Born charges had missed their sum rule) (100 atoms): 6,663 s on 16 vCPUs (AMD EPYC)."]}